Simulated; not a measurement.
{"formula": "La2Au4SnSb", "space_group": "P-3m1", "property": "orbital make-up of the electronic states", "method": {"name": "r²SCAN, with Löwdin's projections of the states", "program": "our DFT code", "known_error": "In our tests on 61 crystals, our DFT code and VASP agreed within 0.05 eV on a centre and 1 point on a share nine times in ten, but another choice of orbitals often changes a share by 10 to 60% of itself, and typically moves a centre by 0.1 eV, or by 0.3 for an early metal's d and 0.7 for a metal's p."}, "notes": ["Our DFT code projects the states on free atoms' orbitals, made orthogonal by Löwdin's method, and our own script averages over energy, so counts and shares are approximate.", "A shell's centre is the mean energy of the middle 80% of its filled states, over all its element's atoms, and its marks are the means around their 10% and 90% points. Its count includes its share of the bonds, so a formally empty shell has one too.", "Energies are from the Fermi level, and states are counted down to −12 eV, or −17 for La 5d, Sn 5s, Sn 5p, Sb 5s and Sb 5p. A shell may have gaps between its marks, so its centre is a mean and needn't be a level. Weight in a distant band can pull a mark far out, and the centre too.", "Densities of states are of both spins, and are converged to about 5%, except beside narrow peaks and in dips. Those at the Fermi level are averaged over about 0.1 eV, so beside a steep edge they take in its tail.", "The rest of the states lies in shells that aren't named, such as most elements' outer s, or in no orbital, as between the atoms. Most metals' empty p shells aren't projected on, so their neighbours' counts and shares take in part of that weight.", "The d shell of La is wide enough to take in part of the neighbours' states, so its weight in the filled states and at the Fermi level can be too high.", "The f shell of La is empty in the free atom, so its count is mixed in from other states, and its weight in the filled states and at the Fermi level depends much on the projection.", "These states are calculated without spin–orbit coupling, which would split Au 5d, Sb 5p and Sn 5p."], "structure": {"cell": {"a": 4.804, "c": 9.691}, "sites": [["La", "2d", "1/3", "2/3", 0.2532], ["Au", "2d", "1/3", "2/3", 0.6075], ["Au", "2d", "1/3", "2/3", 0.9068], ["Sn", "1a", 0, 0, 0], ["Sb", "1b", 0, 0, 0.5]], "relaxed_in": "r²SCAN", "starting_structure": "a calculated one from the Open Quantum Materials Database"}, "values": {"filled_shells": {"La 5d": {"electrons_per_atom": 2.2, "centre_eV": -2.75, "lower_mark_eV": -6.5, "upper_mark_eV": -0.3}, "La 4f": {"electrons_per_atom": 0.2, "centre_eV": -2.36, "lower_mark_eV": -5.3, "upper_mark_eV": -0.3}, "Au 5d": {"electrons_per_atom": 9.6, "centre_eV": -4.62, "lower_mark_eV": -5.6, "upper_mark_eV": -3.3}, "Sn 5s": {"electrons_per_atom": 1.5, "centre_eV": -7.2, "lower_mark_eV": -8.8, "upper_mark_eV": -2.1}, "Sn 5p": {"electrons_per_atom": 3.0, "centre_eV": -2.51, "lower_mark_eV": -5.8, "upper_mark_eV": -0.3}, "Sb 5s": {"electrons_per_atom": 1.7, "centre_eV": -9.31, "lower_mark_eV": -10.4, "upper_mark_eV": -3.1}, "Sb 5p": {"electrons_per_atom": 3.7, "centre_eV": -2.93, "lower_mark_eV": -6.0, "upper_mark_eV": -0.6}}, "states_at_the_fermi_level_per_eV_per_atom": 0.36, "mean_states_per_eV_per_atom_in_ranges_from_the_fermi_level": {"−1.5 to 0 eV": 0.53, "−0.3 to 0 eV": 0.48, "0 to 0.3 eV": 0.3, "0 to 1.5 eV": 0.31}, "shares_at_the_fermi_level_percent": {"La 5d": 36, "Sn 5p": 20, "Sb 5p": 13, "Au 5d": 10, "La 4f": 5, "Sb 5s": 1, "Sn 5s": 1, "the rest": 14}, "states_at_the_fermi_level_per_eV_per_atom_of_its_element": {"La 5d": 0.52, "La 4f": 0.068, "Au 5d": 0.075, "Sn 5s": 0.035, "Sn 5p": 0.57, "Sb 5s": 0.042, "Sb 5p": 0.36}}, "ground_state": {"method": "r²SCAN", "program": "our DFT code", "energy_above_hull_meV_per_atom": 21, "magnetic_order": "none"}, "notes_on_the_results": {"notes": ["Within 1.5 eV of the Fermi level the density of states, per eV and atom and averaged over about 0.1 eV, is highest (0.68) at −0.60 eV. It stays above half of that from −1.23 to +0.08 eV. Within 1.5 eV of the Fermi level it is lowest (0.20) at +0.50 eV."]}, "run_times": {"this_property": ["Our DFT code, r²SCAN single point with density of states (8 atoms, 324 k-points, 1,792-point k-mesh for the density of states): 16 s on 16 vCPUs (AMD EPYC)."]}}